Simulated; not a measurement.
{"formula": "La4CoGe", "space_group": "C2/c", "property": "relaxed structure and formation energy", "method": {"name": "r²SCAN", "program": "dft", "known_error": "On magnetic metals in our tests, it missed measured formation enthalpies by 0.08 eV per atom and volumes by 2% on average. Its competing phases and elements may have used any of our builds. Put on one zero, their energies agreed within 0.13 meV per atom in nine of ten, but about one magnetic run in fifty ended in another state."}, "notes": ["A learned potential took the relaxation's first steps, and DFT finished it. No distortion of lower symmetry was looked for, except any that an order of spins or orbitals brings, so the crystal may be unstable against one.", "The hull is built from a list of measured and predicted phases of these elements, in the same method. Most of those were relaxed by a learned potential and then loosely by DFT, which in a few left the potential's cell as it was.", "In our tests the cohesive energies of 22 transition metals missed by 0.4 eV per atom on average, and a compound carries its elements' errors in proportion.", "The states at the Fermi level are averaged over about 0.1 eV.", "A label such as La1 counts that element's sites, in the structure's order.", "The formation energy is relative to double hcp La, ferromagnetic fcc Co (lower in r²SCAN than its usual form) and diamond Ge.", "Our list of phases has no other structure of this formula, so none was compared.", "r²SCAN puts the magnetic metals Cr, Fe and Co too low in energy beside many of their compounds, so one that has been made can seem unstable, most of all where that element is among its competing phases. In our tests, the formation energies of CoSb, Co₂P, Zr₂Co, HfCo₂, FeGe, FeSi and Cr₃Si lay about 0.1 to 0.2 eV per atom above measured ones, but those of Pt's alloys with Cr or Fe (CrPt₃, FePt, FePt₃ and Fe₃Pt) lay about as far below.", "r²SCAN can give a metal moments that are too large, or that the real one lacks, and can choose the wrong order."], "structure": {"cell": {"a": 9.047, "b": 14.326, "c": 6.501, "beta": 122.83}, "sites": [["La", "8f", 0.1205, 0.1889, 0.0845], ["La", "8f", 0.2303, 0.4419, 0.3169], ["Co", "4e", 0, 0.0123, 0.25], ["Ge", "4e", 0, 0.6238, 0.25]], "relaxed_in": "r²SCAN", "before_relaxation": {"source": "a calculated one from the Alexandria database", "space_group": "C2/c", "cell": {"a": 8.947, "b": 14.277, "c": 6.404, "beta": 121.6}, "sites": [["La", "8f", 0.1197, 0.19, 0.0835], ["La", "8f", 0.2293, 0.4403, 0.3181], ["Co", "4e", 0, 0.0117, 0.25], ["Ge", "4e", 0, 0.6239, 0.25]]}}, "values": {"formation_energy_eV_per_atom": -0.34, "energy_above_hull_meV_per_atom": 80, "cohesive_energy_eV_per_atom": 4.4, "band_gap_eV": 0.0, "states_at_fermi_level_per_eV_per_atom": 0.65, "unenhanced_sommerfeld_coefficient_mJ_per_K2_per_mol_of_atoms": 1.53, "density_g_per_cm3": 6.45, "volume_Å3_per_atom": 29.5, "magnetic_order": "ferromagnetic", "kind_of_order_is_decided_in_this_method": true, "net_moment_μB_per_formula_unit": 0.8, "dimensions_of_bonding": 3, "is_polar": false, "nearest_neighbours_Å": {"La–Co": 2.62, "La–Ge": 3.13}, "neighbours": {"La1": "2 Ge at 3.13 and 3.25 Å, 2 Co at 3.16 and 3.41 Å and 8 La at 3.51 to 4.00 Å", "La2": "2 Co at 2.62 and 2.88 Å (73° apart), 2 Ge at 3.22 and 3.24 Å and 8 La at 3.51 to 4.00 Å", "Co": "8 La at 2.62 to 3.41 Å and 2 Co at 3.27 Å", "Ge": "8 La at 3.13 to 3.25 Å"}, "lowest_mixture_of_other_formulas": [{"formula": "La5CoGe2", "space_group": "Pnma", "share_of_atoms": 0.667, "formation_energy_eV_per_atom": -0.605, "structure_is_from": "Alexandria"}, {"formula": "La4Co", "space_group": "I4_1/amd", "share_of_atoms": 0.278, "formation_energy_eV_per_atom": -0.05, "structure_is_from": "Alexandria"}, {"formula": "LaCo", "space_group": "P6_3/mmc", "share_of_atoms": 0.056, "formation_energy_eV_per_atom": -0.07, "structure_is_from": "our own calculations"}], "energy_above_that_mixture_meV_per_atom": 80}, "repeats": [{"of": "relaxation and ground state", "report": ["It gave no result. It was stopped before it finished."], "run_times": {"this_calculation": ["The learned potential PET-OMat, finite-difference Hessian to precondition DFT's relaxation, 3 runs: from 10 s to 13 s (both of those: 12 atoms) on 4 vCPUs (AMD EPYC), summing to 34 s."]}}], "run_times": {"relaxation_and_ground_state": ["The learned potential PET-OMat, first guess at the structure, which DFT may not use (12 atoms): 18 s on 4 vCPUs (AMD EPYC).", "r²SCAN single point, 2 runs (12 atoms): 15 s (90 k-points, light settings) and 48 s (36 k-points, spin-polarised) on 4 vCPUs.", "r²SCAN single point, 16 runs (spin-polarised): from 15 s (12 atoms, 96 k-points, light settings) to 5.4 min (48 atoms, 72 k-points) on 16 vCPUs, summing to 21 min.", "r²SCAN relaxation, 3 runs (spin-polarised): from 53 s (12 atoms, 120 k-points, 6 steps) to 3.9 min (48 atoms, 30 k-points, 5 steps) on 16 vCPUs (AMD EPYC), summing to 7.6 min.", "r²SCAN single point (12 atoms, 90 k-points, spin-polarised, light settings): 4.0 min on 16 vCPUs (Intel Xeon).", "r²SCAN single point with band energies (12 atoms, 288 k-points, bands at 186 k-points, spin-polarised): 86 s on 16 vCPUs (AMD EPYC).", "Together these used 9.3 vCPU-hours."]}}